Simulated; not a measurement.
{"formula": "Ba3W2O9", "space_group": "R-3m", "property": "Bader charges", "method": {"name": "r²SCAN, with Bader's analysis of the density", "program": "our DFT code", "known_error": "In our tests on over 100 crystals, our DFT code's and VASP's mean charges of an element differed by 0.01 e in the median, and by about 0.3 e at most, in perchlorates, where our DFT code's match a calculation with all the electrons."}, "notes": ["Sites are numbered by element in the order of the structure's list, and are given only where an element's atoms differ by 0.05 e or more.", "A Bader charge is not an oxidation state: in a salt it's usually smaller, and in an alloy it also counts how the atoms share the space.", "Our own script averages the atoms' charges, and gives any maximum of the density on a bond between two like atoms of a non-metal or metalloid to those atoms.", "The values leave out spin–orbit coupling.", "The remaining notes are on the crystal's structure and ground state.", "In a wide-gap oxide of Ti, V, Nb, Ta, Mo or W, the gap in r²SCAN is typically 0 to 15% below the measured edge of absorption, by our tests."], "values": {"mean_charges_e": {"Ba": 1.63, "W": 3.06, "O": -1.22}, "charges_of_unlike_sites_e": {"O1": -1.34, "O2": -1.17}, "mean_basin_volumes_Å3": {"Ba": 21.6, "W": 8.8, "O": 13.0}}, "structure": {"cell": {"a": 5.742, "c": 20.9}, "sites": [["Ba", "3a", 0, 0, 0], ["Ba", "6c", 0, 0, 0.2122], ["W", "6c", 0, 0, 0.3944], ["O", "9e", 0.5, 0, 0], ["O", "18h", 0.1584, 0.8416, 0.5624]], "relaxed_in": "r²SCAN", "starting_structure": "a calculated one from the Open Quantum Materials Database"}, "ground_state": {"method": "r²SCAN", "program": "our DFT code", "energy_above_hull_meV_per_atom": 0, "magnetic_order": "none"}, "run_times": {"this_property": ["Our DFT code, r²SCAN single point with Bader charges (14 atoms, 196 k-points): 12 s on 4 vCPUs (AMD EPYC)."]}}